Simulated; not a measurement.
{"formula": "In2TeSe4", "space_group": "I4/m", "property": "quasiparticle band gap", "method": {"name": "G₀W₀ from r²SCAN, without phonons or spin–orbit coupling, but for the values that name the coupling", "program": "dft", "known_error": "In our tests on 16 semiconductors with heavy atoms, none an oxide, G₀W₀ from r²SCAN missed the measured band gap by 0.2 eV on average without spin–orbit coupling, and by 0.13 with it."}, "notes": ["For the gap with spin–orbit coupling, each band edge is moved as the coupling moves it in r²SCAN.", "The DFT code gives the quasiparticle levels, and our own scripts extrapolate them in plane waves and k-points and interpolate them onto a denser mesh of k-points.", "Coordinates of k are in the reciprocal axes of the conventional cell."], "caution": "Some of these results are doubtful; see the notes after them.", "structure": {"cell": {"a": 7.566, "c": 6.965}, "sites": [["In", "4d", 0, 0.5, 0.25], ["Te", "2a", 0, 0, 0], ["Se", "8h", 0.1891, 0.3236, 0]], "relaxed_in": "r²SCAN+rVV10", "starting_structure": "a calculated one from the Alexandria database"}, "values": {"band_gap_eV": 2.25, "gap_type": "indirect", "valence_top_at": "near k = (0.5, 0.5, 0.25)", "conduction_bottom_at": "near k = (0.26, 0.14, 0)", "least_direct_gap_eV": 2.47, "least_direct_gap_at": "near k = (0.28, 0.15, 0.02)", "numerical_error_eV": 0.06, "quasiparticle_weight_at_valence_top": 0.76, "quasiparticle_weight_at_conduction_bottom": 0.79, "gap_between_the_same_states_in_r²SCAN_eV": 1.64, "gap_between_the_same_states_with_bare_exchange_eV": 7.4, "band_gap_with_spin_orbit_eV": 2.26, "least_direct_gap_with_spin_orbit_eV": 2.43}, "ground_state": {"method": "r²SCAN+rVV10", "program": "dft", "energy_above_hull_meV_per_atom": 0, "band_gap_eV": 1.62, "band_gap_with_spin_orbit_eV": 1.63, "magnetic_order": "none"}, "notes_on_the_results": {"notes": ["G₀W₀ starts from r²SCAN without rVV10, whose gap on this structure is 1.64 eV.", "In r²SCAN+rVV10 the valence-band top is at a point near k = (0.02, 0, 0.53), where G₀W₀'s band is too near its own top to tell which is higher.", "On 32 k-points, with the screening and the empty bands cut off at 100 eV, G₀W₀'s gap is an unconverged 2.21 eV. Extrapolating the mesh, from 16 and 32 points, changes that by −0.01 eV. Extrapolating the basis, by runs with harder PAW files and cutoffs of up to 260 eV on a coarser mesh, and by a remainder that is fitted to higher cutoffs in small cells, changes it by +0.04 eV. An edge lies between the mesh's points, where the correction is interpolated. The numerical error is about ±0.06 eV, mostly from the basis.", "Spin–orbit coupling changes r²SCAN's gap by under 0.02 eV."]}, "run_times": {"this_property": ["G₀W₀@r²SCAN quasiparticle energies with their ground state, 5 runs (7 atoms): from 10 s (4 k-points, 506 bands, 100 eV screening cutoff) to 28 s (32 k-points, 506 bands, 100 eV screening cutoff) on 4 vCPUs (Intel Xeon), summing to 1.7 min.", "G₀W₀@r²SCAN quasiparticle energies with their ground state (7 atoms, 4 k-points, 1,959 bands, 260 eV screening cutoff): 29 s on 16 vCPUs (AMD EPYC).", "r²SCAN single point, 2 runs (7 atoms): 5 s (45 k-points) and 33 s (192 k-points) on 4 vCPUs (Intel Xeon Platinum 8488C).", "r²SCAN single point with band energies, 5 runs (7 atoms, 45 k-points): from 5 s (bands at 43 k-points) to 15 s (bands at 57 k-points) on 4 vCPUs, summing to 47 s.", "r²SCAN+SOC single point with band energies (7 atoms, 45 k-points, with a search for the band edges over many further k-points): 35 s on 4 vCPUs (Intel Xeon 6975P-C).", "r²SCAN+rVV10 single point with band energies (7 atoms, 45 k-points, bands at 5 k-points): 6 s on 4 vCPUs (Intel Xeon 6975P-C).", "Together these used 23 vCPU-minutes."]}}